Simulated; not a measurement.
{"formula": "Ti8GeSb2", "space_group": "C2/m", "property": "relaxed structure and formation energy", "method": {"name": "r²SCAN", "program": "dft", "known_error": "On alloys and other crystals with few anions or none in our tests, it missed measured formation enthalpies by 0.05 eV per atom and volumes by 1.5% on average. Its competing phases and elements may have used any of our builds. Put on one zero, their energies agreed within 0.13 meV per atom in nine of ten, but about one magnetic run in fifty ended in another state."}, "notes": ["A learned potential took the relaxation's first steps, and DFT finished it. No distortion of lower symmetry was looked for, except any that an order of spins or orbitals brings, so the crystal may be unstable against one.", "The values with spin–orbit coupling rest on a further run, with no atom moved and the spins started along c. All the others leave it out.", "The hull is built from a list of measured and predicted phases of these elements, in the same method. Most of those were relaxed by a learned potential and then loosely by DFT, which in a few left the potential's cell as it was.", "In our tests the cohesive energies of 22 transition metals missed by 0.4 eV per atom on average, and a compound carries its elements' errors in proportion.", "The states at the Fermi level are averaged over about 0.1 eV.", "A label such as Ti1 counts that element's sites, in the structure's order.", "The formation energy is relative to ω-Ti (lower in r²SCAN than its usual form), diamond Ge and rhombohedral Sb.", "Our list of phases has no other structure of this formula, so none was compared.", "r²SCAN can give a metal moments that are too large, or that the real one lacks, and can choose the wrong order."], "caution": "Some of these results are doubtful; see the notes after them.", "values": {"formation_energy_eV_per_atom": -0.421, "energy_above_hull_meV_per_atom": 85, "cohesive_energy_eV_per_atom": 4.64, "band_gap_eV": 0.0, "states_at_fermi_level_per_eV_per_atom": 0.63, "unenhanced_sommerfeld_coefficient_mJ_per_K2_per_mol_of_atoms": 1.49, "density_g_per_cm3": 6.05, "volume_Å3_per_atom": 17.44, "magnetic_order": "ferrimagnetic", "kind_of_order_is_decided_in_this_method": true, "net_moment_μB_per_formula_unit": 0.98, "formation_energy_with_spin_orbit_eV_per_atom": -0.419, "band_gap_with_spin_orbit_eV": 0.0, "states_at_fermi_level_with_spin_orbit_per_eV_per_atom": 0.64, "dimensions_of_bonding": 3, "is_polar": false, "nearest_neighbours_Å": {"Ti–Ge": 2.65, "Ti–Ti": 2.71, "Ti–Sb": 2.79}, "neighbours": {"Ti1": "8 Ti at 2.71 to 3.33 Å, 2 Ge at 2.83 and 3.03 Å and 2 Sb at 2.83 Å", "Ti2": "1 Ge at 2.65 Å, 8 Ti at 2.72 to 3.22 Å and 3 Sb (2 at 2.85 and 1 at 2.86 Å) [distorted anticuboctahedron]", "Ti3": "4 Sb (1 at 2.79, 1 at 3.01 and 2 at 3.07 Å) and 8 Ti at 2.81 to 3.21 Å", "Ti4": "2 Ge at 2.75 Å, 9 Ti at 2.85 to 3.33 Å and 3 Sb (1 at 3.03, 1 at 3.08 and 1 at 3.15 Å)", "Ge": "10 Ti at 2.65 to 3.03 Å", "Sb": "12 Ti at 2.79 to 3.15 Å"}, "shortest_distances_of_other_pairs_Å": {"Ge–Sb": 3.59}, "lowest_mixture_of_other_formulas": [{"formula": "Ti3Sb", "space_group": "Pm-3n", "share_of_atoms": 0.727, "formation_energy_eV_per_atom": -0.444, "structure_is_from": "the Materials Project"}, {"formula": "Ti2Ge", "space_group": "P-62m", "share_of_atoms": 0.273, "formation_energy_eV_per_atom": -0.67, "structure_is_from": "Alexandria"}], "energy_above_that_mixture_meV_per_atom": 85}, "structure": {"cell": {"a": 15.746, "b": 4.713, "c": 5.187, "beta": 94.72}, "sites": [["Ti", "4i", 0.0862, 0, 0.5433], ["Ti", "4i", 0.1675, 0, 0.0996], ["Ti", "4i", 0.2659, 0, 0.6656], ["Ti", "4i", 0.4581, 0, 0.7456], ["Ge", "2a", 0, 0, 0], ["Sb", "4i", 0.3485, 0, 0.2104]], "relaxed_in": "r²SCAN", "before_relaxation": {"source": "a calculated one from the Alexandria database", "space_group": "C2/m", "cell": {"a": 15.699, "b": 4.724, "c": 5.185, "beta": 94.41}, "sites": [["Ti", "4i", 0.0861, 0, 0.5438], ["Ti", "4i", 0.1673, 0, 0.0994], ["Ti", "4i", 0.2667, 0, 0.6642], ["Ti", "4i", 0.4567, 0, 0.7421], ["Ge", "2a", 0, 0, 0], ["Sb", "4i", 0.3486, 0, 0.2082]]}}, "notes_on_the_results": {"notes": ["In its magnetic order, a distortion shifts atoms by up to 0.01 Å, which is averaged out in the structure that is given."]}, "run_times": {"relaxation_and_ground_state": ["The learned potential PET-MAD, first guess at the structure, which DFT may not use (11 atoms): 12 s on 4 vCPUs (Intel Xeon).", "r²SCAN single point, 2 runs (11 atoms): 15 s (192 k-points, light settings) and 27 s (60 k-points, spin-polarised) on 4 vCPUs (AMD EPYC).", "r²SCAN single point, 51 runs (spin-polarised): from 9 s (11 atoms, 200 k-points, light settings) to 62 s (11 atoms, 480 k-points) on 16 vCPUs, summing to 20 min.", "r²SCAN relaxation, 3 runs (11 atoms, 192 k-points, spin-polarised, 6 steps): 42 to 50 s each on 16 vCPUs, summing to 2.3 min.", "r²SCAN single point, 5 runs (11 atoms, 192 k-points, spin-polarised, light settings): 36 s to 3.4 min each on 16 vCPUs, summing to 10 min.", "r²SCAN single point with band energies (11 atoms, 480 k-points, bands at 356 k-points, spin-polarised): 89 s on 16 vCPUs (AMD EPYC).", "r²SCAN single point with density of states (11 atoms, 100 k-points, 800-point k-mesh for the density of states, spin-polarised): 33 s on 16 vCPUs (AMD EPYC).", "r²SCAN+SOC single point with density of states (11 atoms, 100 k-points, 800-point k-mesh for the density of states): 2.3 min on 16 vCPUs (AMD EPYC).", "Together these used 9.8 vCPU-hours."]}}